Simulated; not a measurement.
{"formula": "CsLiLa2Se4", "space_group": "Cmcm", "property": "refractive index and optical absorption", "method": {"name": "r²SCAN+rVV10 by independent particles, moved to HSE06's gap, without excitons, local fields, phonons or spin–orbit coupling", "program": "dft", "known_error": "In our tests on 54 crystals with direct gaps over 1.2 eV, it missed the refractive index measured below the gap by 3% on average, while Abbe numbers were about a quarter too high, and absorption near the edge was often only half the measured."}, "notes": ["r²SCAN+rVV10 misplaces the f levels of La, so the transitions from or to them are unreliable.", "The onsets share the error of HSE06's gap. In our tests on 150 semiconductors to which it gave 1 to 4 eV, HSE06 missed the measured gap by 0.3 eV on average, and was up to about 1 eV too narrow in ionic ones.", "Coordinates of k are in the reciprocal axes of the conventional cell.", "The remaining notes are on the crystal's structure and ground state.", "The gap in r²SCAN+rVV10 is typically 20 to 30% too narrow, by our tests."], "values": {"refractive_index_at_long_wavelengths": 2.32, "electronic_permittivity": 5.39, "refractive_index_at_589_nm": 2.48, "refractive_index_at_589_nm_by_polarisation": {"along a": 2.51, "along b": 2.45, "along c": 2.49}, "birefringence_at_long_wavelengths": 0.042, "birefringence_at_589_nm": 0.059, "abbe_number": null, "onset_of_direct_absorption_at_1_per_μm_eV": 2.9, "onset_above_band_gap_eV": 0.47, "onset_of_direct_absorption_at_10_per_μm_eV": 3.22, "direct_absorption_at_589_nm_per_μm": 0, "efficiency_of_an_ideal_solar_cell_0.5_μm_thick_by_direct_absorption_percent": 5.4}, "structure": {"cell": {"a": 4.414, "b": 14.864, "c": 15.086}, "sites": [["Cs", "4c", 0, 0.106, 0.25], ["Li", "4c", 0, 0.831, 0.25], ["La", "8f", 0, 0.3662, 0.0595], ["Se", "4a", 0, 0, 0], ["Se", "4c", 0, 0.4167, 0.25], ["Se", "8f", 0, 0.2596, 0.608]], "relaxed_in": "r²SCAN+rVV10", "starting_structure": "a calculated one from the Alexandria database"}, "ground_state": {"method": "r²SCAN+rVV10", "program": "dft", "energy_above_hull_meV_per_atom": 0, "magnetic_order": "none"}, "notes_on_the_results": {"notes": ["Every transition is moved up by 0.42 eV, which makes the least direct gap 2.48 eV, as in HSE06. The band gap in HSE06 is 2.43 eV, and without phonons nothing is absorbed between the two.", "The transition across r²SCAN+rVV10's least direct gap, at a point near k = (0, 1, 0.33), is forbidden or nearly so: its Kane energy 2|p|²/m is under 0.01 eV. The first transition at that point whose mean Kane energy is 1 eV or more lies 0.60 eV higher.", "Direct absorption that is under 1 per μm, but can still matter in a thick piece, begins at the least direct gap of 2.48 eV.", "Some polarisation reaches 1 per μm at 2.87 eV, and at 3.07 eV all of them do, a spread of 0.20 eV. By axis, it is first reached at 2.87 eV along a, 3.00 eV along b and 3.07 eV along c.", "Up to 9 eV, the mean ε₂, smoothed by 0.1 eV, has peaks of 7.3 at 4.3 eV and 7.2 at 6.6 eV.", "The mean index rises by 0.1566 from 656 to 486 nm, for an Abbe number of 9.5, which doesn't count, since the crystal absorbs at or near those wavelengths.", "Sunlight (AM1.5G) offers 7.1 mA/cm² above the band gap of 2.43 eV, of which a film 500 nm thick on a mirror, with no reflection at its front, absorbs 2.8. With only the radiative loss of a perfect absorber with that gap, a film's efficiency would be 5.4%."]}, "run_times": {"this_property": ["HSE06 single point with band energies (16 atoms, 24 k-points, bands at 5 k-points): 40 s on 32 vCPUs (Intel Xeon).", "r²SCAN+rVV10 single point with independent-particle optics (16 atoms, 48 k-points, 24-point k-mesh for the optics, 233 bands, k·p interpolation between the k-points): 3.3 min on 4 vCPUs (Intel Xeon).", "r²SCAN+rVV10 single point with independent-particle optics (16 atoms, 48 k-points, 1 k-point for the optics, 79 empty bands): 1.8 min on 4 vCPUs (Intel Xeon).", "Together these used 42 vCPU-minutes."]}}